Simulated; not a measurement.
{"formula": "CdAlSbTe", "space_group": "R3m", "property": "surface energy and band edges", "of": {"face": "(1 0 -1 1)", "terminations": ["half a plane of Cd, with Te at 1.46 Å beneath it as cut", "half a plane of Cd, with Sb at 0.47 Å beneath it as cut"]}, "method": {"name": "r²SCAN+rVV10 on a slab", "program": "dft"}, "notes": ["The cut leaves half of one plane on each side, and a face that ends in a whole plane can have very different values.", "The cut breaks 4.5 Cd–Te (2.82 Å), 3.0 Al–Sb (2.69 Å) and 1.5 Cd–Sb (2.77 Å) bonds per nm², for the two new faces together.", "The slab's two sides differ, so its energy and stress are their means, and any pair of numbers is in the order of the terminations.", "The slab is bare and stoichiometric. A learned potential (PET-OMat) chose its cut.", "The values leave out spin–orbit coupling.", "The remaining notes are on the crystal's structure and ground state.", "The gap in r²SCAN+rVV10 is typically 20 to 30% too narrow, by our tests.", "With spin–orbit coupling a gap in r²SCAN+rVV10 is usually too narrow, so it needn't be nearer the real one than the gap without."], "caution": "Some of these results are doubtful; see the notes after them.", "structure": {"cell": {"a": 4.44, "c": 22.177}, "sites": [["Cd", "3a", 0, 0, 0], ["Al", "3a", 0, 0, 0.4946], ["Sb", "3a", 0, 0, 0.1249], ["Te", "3a", 0, 0, 0.614]], "relaxed_in": "r²SCAN+rVV10", "starting_structure": "a calculated one from the Materials Project", "slab": {"atoms": 48, "thickness_A": 22.7, "surface_cell": {"a": 7.82, "b": 8.88, "gamma": 73.5}}}, "values": {"mean_surface_energy_J_per_m2": null, "ionisation_energy_eV": null, "electron_affinity_eV": null}, "ground_state": {"method": "r²SCAN+rVV10", "program": "dft", "energy_above_hull_meV_per_atom": 15, "magnetic_order": "none"}, "notes_on_the_results": {"notes": ["As cut, the slab has an electric field inside, from a polar cut or from charge that passes between its sides, and it wasn't relaxed. Another termination of this face needn't have one. Such a field tilts a slab's levels, and makes its energy depend on its thickness. So its figures are unreliable, and none is given as a value."], "on_the_method": {"known_error": "None applies, since it gives no value."}}, "run_times": {"this_property": ["The learned potential PET-OMat, first guess at the structure, which DFT may not use (4 atoms): 13 s on 4 vCPUs (Intel Xeon).", "The learned potential PET-OMat, screening and relaxations of candidate slabs, 4 runs (at most 128 atoms): from 35 s (1 face) to 3.4 min (12 faces) on 16 vCPUs (AMD EPYC), summing to 5.8 min.", "r²SCAN+rVV10 relaxation in a fixed cell, 6 runs (cell with vacuum): from 22 s (16 atoms, 16 k-points, 5 steps) to 78 s (24 atoms, 45 k-points, 5 steps) on 16 vCPUs (AMD EPYC), summing to 4.2 min.", "r²SCAN+rVV10 relaxation in a fixed cell (40 atoms, 9 k-points, cell with vacuum, 5 steps): 3.2 min on 4 vCPUs (Intel Xeon 6975P-C).", "r²SCAN+rVV10 single point, 16 runs: from 9 s (4 atoms, 99 k-points) to 4.8 min (24 atoms, 104 k-points, cell with vacuum) on 4 vCPUs, summing to 20 min.", "r²SCAN+rVV10 single point, 9 runs: from 18 s (16 atoms, 28 k-points, cell with vacuum) to 4.4 min (48 atoms, 49 k-points, cell with vacuum) on 16 vCPUs (AMD EPYC), summing to 12 min.", "r²SCAN+rVV10 single point with band energies, 2 runs (cell with vacuum): 72 s (24 atoms, 28 k-points, bands at 35 k-points) and 78 s (40 atoms, 9 k-points, bands at 20 k-points) on 16 vCPUs (AMD EPYC).", "r²SCAN+rVV10 single point with band energies, 2 runs (4 atoms, bands at 1 k-point): 4 s (64 k-points) and 7 s (108 k-points) on 4 vCPUs.", "HSE06 single point (4 atoms, 108 k-points): 13 s on 16 vCPUs (AMD EPYC).", "HSE06 single point, 3 runs (cell with vacuum): from 6.8 min (16 atoms, 15 k-points) to 9.5 min (16 atoms, 16 k-points) on 16 vCPUs (AMD EPYC), summing to 25 min.", "Together these used 15 vCPU-hours.", "These runs were for 5 cuts of its faces together."]}}